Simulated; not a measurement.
{"material": "Ag3O", "space_group": "P-31m (162)", "method": "Plane-wave PAW DFT in our DFT code, on a perfect, fully ordered crystal, which may really be disordered, or stable only at another pressure or temperature. The main method, r²SCAN, relaxed it at 0 K within its space group, and searched its primitive cell for a lower electronic or magnetic state. Its Fermi surface is in r²SCAN, PBEsol, LAK (the meta-GGA of Lebeda, Aschebrock and Kümmel), HSE06 and r²SCAN with spin–orbit coupling, all from that structure and any moments, with no further search. Spin–orbit coupling is left out unless it's named. The interpolated bands were cut into sheets at a row of energies, for a thermal mean at 295 K, and Chambers's formula was summed over the electrons' semiclassical orbits on them, without magnetic breakdown. Except in any section on phonons, the scattering isn't calculated. Every state is assumed to have either the same mean free path λ or the same relaxation time, whose size then cancels from the weak-field Hall coefficient.", "definitions": "The Hall tensor R is that of E = (R B) × J, and is negative for electrons. Its mean is a third of its trace. The Hall density is 1/|eR|, from that mean, and counts the carriers only for a single round pocket. ρλ is the resistivity times an equal path, and its mean is that of the mean conductivity. The Hall mobility is the size of the mean R over the mean resistivity, so in an anisotropic metal it mixes directions. It's left out where the anisotropy is extreme, or puts it above the mobility for every choice of axes. The ballistic conductance is per area of the named plane. x lies along a, y in the plane of a and b, and z at right angles to both.", "tests": "Our tests, as shares of a Hall tensor's largest component (or of 0.5e-10 m³/C, if that is more), for assumed scattering: in the main method, finer meshes and sheets moved about 4,000 metals' tensors at 0 K by a median 0.3%, about one in 100 by over 10%, and the worst by 56%. Our own sum over the triangles stands in for the orbits where the usual sheets failed, where ρλ differs over tenfold between directions, or where the tensors at 0 and 295 K lie very far apart. In PBEsol, VASP with BoltzTraP2 repeated 131 cells of up to 8 atoms within a median 2.5% for equal paths and 5% for equal times, though a tenth were over about 20% off, and the worst 73%. The finer settings moved the mean transverse magnetoresistance at 100 T nm by a median 0.3% of itself and up to 20%, where it's over 0.001%. HSE06's k-mesh is twice as coarse as the others', and neither it nor the phonons' meshes were tested.", "lab_check": "Our Hall coefficients missed their lab check, which was fixed beforehand for equal paths. In 15 nonmagnetic compounds at room temperature, two of them silicides and none an aluminide, the main method's differed from the measured ones by a median 59%, with one sign wrong, and 5 of 14 elements' signs were wrong too. For equal times the compounds' differed by 57%, with no sign wrong. With the phonons' own scattering they differed by 39%, with no sign wrong, in the 14 that gave a value. Most of the measurements are of films or were read off figures, and three doubtful ones were left out. Other studies of three of our worst misses, which we looked for only afterwards, differ from those used by up to tenfold and lie nearer to ours, so these figures may overstate our errors up to twofold.", "doubts": ["Some of these results are doubtful; see the notes after them."], "with_the_phonons'_scattering": {"method": "The linearised Boltzmann equation was solved at 295 K, at each functional's own 0 K lattice and without spin–orbit coupling, with harmonic phonons and their couplings from density-functional perturbation theory. It leaves out thermal expansion, anharmonicity, defects and all other scattering. The mean free path is ρλ over the resistivity, averaged over three axes.", "by_method": {"r²SCAN": {"Hall_coefficient_1e-10_m3_C": {"field along a": -43.4, "field along c": -1.99, "mean": -29.6}, "resistivity_uohm_cm": {"along a": 67.8, "along c": 42.7, "mean": 56.7}, "mean_free_path_nm": 11.0, "Hall_mobility_cm2_V_s": 52.0, "cell_lengths_A": [5.322, 5.322, 4.972]}}, "the_resistivity's_lab_check": "This method missed its lab check. At room temperature the main method differed from the measured phonon-limited resistivities of 10 compounds by a factor of 1.6 on average (7 too low). Studies of one compound can differ by 70%. It differed from 16 less certain values, most of which include defects' resistance, by a factor of 1.9 on average (15 too low)."}, "Hall_coefficient_at_295_K_for_assumed_scattering_1e-10_m3_C": {"r²SCAN": {"equal_mean_free_paths": {"field along a": -17.2, "field along c": 29.8, "mean": -1.52}, "equal_relaxation_times": {"field along a": -55.6, "field along c": -13.2, "mean": -41.5}}, "PBEsol": {"equal_mean_free_paths": {"field along a": -4.05, "field along c": 14.8, "mean": 2.22}, "equal_relaxation_times": {"field along a": -23.2, "field along c": -5.42, "mean": -17.3}}, "LAK": {"equal_mean_free_paths": {"field along a": -56.3, "field along c": 12.7, "mean": -33.3}, "equal_relaxation_times": {"field along a": -151.0, "field along c": -88.5, "mean": -130.0}}, "r²SCAN with spin–orbit coupling": {"equal_mean_free_paths": {"field along a": -16.5, "field along c": 30.0, "mean": -1.01}, "equal_relaxation_times": {"field along a": -54.3, "field along c": -12.1, "mean": -40.2}}}, "no_result": {"HSE06": "It has a gap, or at least no Fermi surface that could be resolved at 0 K."}, "its_mean_for_equal_paths": {"sign": "The methods disagree on its sign.", "range_across_methods_1e-10_m3_C": 35.5, "as_percent_of_their_mean_size": 370.0, "equal_times_give_the_opposite_sign_in": ["PBEsol"]}, "from_that_mean": {"LAK": {"sign": "as of electrons", "Hall_density_1e22_per_cm3": 0.187, "Hall_density_per_atom": 0.0286, "Hall_mobility_for_each_nm_of_path_cm2_V_s": 2.89}}, "by_band_in_r²SCAN_for_equal_paths": {"about": "The bands near the Fermi level, upwards in energy, but for those with next to no part. Two that a screw axis sticks together on a face of the zone count as one.", "bands": [{"percent_of_the_conductivity": 43.2, "part_of_the_mean_Hall_coefficient_1e-10_m3_C": 26.0}, {"percent_of_the_conductivity": 56.8, "part_of_the_mean_Hall_coefficient_1e-10_m3_C": -27.5}]}, "magnetoresistance": {"about": "The rise of the resistivity in a field, in % and to no finer than 0.001, for equal paths. It depends only on the field times the path. A mean is over fields and currents along x, y and z. These values have no lab check.", "transverse_mean": {"r²SCAN": {"100 T nm": 1.2, "1000 T nm": 80.0}, "PBEsol": {"100 T nm": 0.84, "1000 T nm": 48.0}, "LAK": {"100 T nm": 2.0, "1000 T nm": 140.0}, "r²SCAN with spin–orbit coupling": {"100 T nm": 1.2, "1000 T nm": 79.0}}, "longitudinal_mean": {"r²SCAN": {"100 T nm": 0.51, "1000 T nm": 20.0}, "PBEsol": {"100 T nm": 0.28, "1000 T nm": 12.0}, "LAK": {"100 T nm": 0.58, "1000 T nm": 22.0}, "r²SCAN with spin–orbit coupling": {"100 T nm": 0.5, "1000 T nm": 20.0}}, "in_r²SCAN_at_100_T_nm": {"field along x": {"current along x": 0.61, "current along y": 1.4, "current along z": 1.2}, "field along y": {"current along x": 1.4, "current along y": 0.6, "current along z": 1.2}, "field along z": {"current along x": 0.87, "current along y": 0.87, "current along z": 0.31}}}, "Fermi_surface": {"r²SCAN": {"rho_lambda_1e-16_ohm_m2": {"along a": 71.0, "along c": 52.5, "mean": 63.5}, "mean_speed_1e5_m_s": 3.99, "ballistic_conductance_1e15_S_m2": {"(0001)": 0.133, "(10-10)": 0.11, "(11-20)": 0.111, "(10-11)": 0.122}}, "PBEsol": {"rho_lambda_1e-16_ohm_m2": {"along a": 47.1, "along c": 34.1, "mean": 41.8}, "mean_speed_1e5_m_s": 4.46, "ballistic_conductance_1e15_S_m2": {"(0001)": 0.202, "(10-10)": 0.166, "(11-20)": 0.167, "(10-11)": 0.186}}, "LAK": {"rho_lambda_1e-16_ohm_m2": {"along a": 123.0, "along c": 102.0, "mean": 115.0}, "mean_speed_1e5_m_s": 3.53, "ballistic_conductance_1e15_S_m2": {"(0001)": 0.0704, "(10-10)": 0.063, "(11-20)": 0.0627, "(10-11)": 0.0661}}, "r²SCAN with spin–orbit coupling": {"rho_lambda_1e-16_ohm_m2": {"along a": 70.3, "along c": 51.8, "mean": 62.8}, "mean_speed_1e5_m_s": 3.99, "ballistic_conductance_1e15_S_m2": {"(0001)": 0.134, "(10-10)": 0.112, "(11-20)": 0.112, "(10-11)": 0.123}}}, "at_0_K": {"Hall_coefficient_1e-10_m3_C": {"r²SCAN": {"equal_mean_free_paths": {"field along a": -16.6, "field along c": 31.3, "mean": -0.637}, "equal_relaxation_times": {"field along a": -57.4, "field along c": -15.5, "mean": -43.4}}, "PBEsol": {"equal_mean_free_paths": {"field along a": -3.75, "field along c": 14.5, "mean": 2.33}, "equal_relaxation_times": {"field along a": -23.2, "field along c": -5.97, "mean": -17.5}}, "LAK": {"equal_mean_free_paths": {"field along a": -50.8, "field along c": 20.5, "mean": -27.0}, "equal_relaxation_times": {"field along a": -170.0, "field along c": -107.0, "mean": -149.0}}, "HSE06": "It has a gap, or at least no Fermi surface that could be resolved at 0 K.", "r²SCAN with spin–orbit coupling": {"equal_mean_free_paths": {"field along a": -15.8, "field along c": 31.3, "mean": -0.143}, "equal_relaxation_times": {"field along a": -55.9, "field along c": -14.2, "mean": -42.0}}}, "largest_change_of_a_component_with_finer_meshes_and_sheets_in_r²SCAN": {"equal_mean_free_paths": {"1e-10_m3_C": 0.007, "percent_of_the_largest_component": 0.0}, "equal_relaxation_times": {"1e-10_m3_C": 0.05, "percent_of_the_largest_component": 0.1}}}, "copper_calculated_likewise": {"Hall_coefficient_at_295_K_1e-10_m3_C": {"with_the_phonons'_scattering": {"r²SCAN": -0.399, "PBEsol": -0.389, "RPBE": -0.477}, "equal_mean_free_paths": {"r²SCAN": -0.357, "PBEsol": -0.358, "LAK": -0.35, "HSE06": -0.375}, "equal_relaxation_times": {"r²SCAN": -0.452, "PBEsol": -0.453, "LAK": -0.444, "HSE06": -0.472}}, "transverse_magnetoresistance_at_100_T_nm_percent": {"r²SCAN": 0.027, "PBEsol": 0.027, "LAK": 0.027, "HSE06": 0.028}}, "structure_in_r²SCAN": {"conventional_cell": {"lengths_A": [5.3216, 5.3216, 4.972], "angles_deg": [90.0, 90.0, 120.0]}, "primitive_vectors_A": [[5.3216, 0.0, 0.0], [-2.6608, 4.6087, 0.0], [0.0, 0.0, 4.972]], "fractional_sites": [["Ag", 0.3113, 0.0, 0.2793], ["Ag", 0.0, 0.3113, 0.2793], ["Ag", 0.6887, 0.6887, 0.2793], ["Ag", 0.0, 0.6887, 0.7207], ["Ag", 0.6887, 0.0, 0.7207], ["Ag", 0.3113, 0.3113, 0.7207], ["O", 0.3333, 0.6667, 0.0], ["O", 0.6667, 0.3333, 0.0]]}, "notes_on_the_results": {"doubts": ["It has a gap, or nearly one, in HSE06, so it may be no metal. A hybrid's coarse mesh can open a false gap.", "For a field along at least one axis, the Hall coefficient's sign depends on the scattering.", "In r²SCAN its bands' parts of the mean Hall coefficient for equal paths nearly cancel, so unequal scattering could change even its sign."]}, "run_times": ["r²SCAN relaxation of the crystal, with a search for lower electronic states, in our DFT code (8 atoms): 139 s on 32 vCPUs (AMD EPYC 9755).", "r²SCAN Fermi sheets at 295 K, with their orbits in a magnetic field, in our DFT code (8 atoms): 21 s on 16 vCPUs (AMD EPYC).", "r²SCAN Fermi sheets at 0 K, with their orbits in a magnetic field, in our DFT code, 2 runs (8 atoms): 18 to 77 s each on 16 vCPUs (Intel Xeon).", "PBEsol Fermi sheets at 295 K, with their orbits in a magnetic field, in our DFT code (8 atoms): 202 s on 16 vCPUs (AMD EPYC 9755).", "PBEsol Fermi sheets at 0 K, with their orbits in a magnetic field, in our DFT code (8 atoms): 35 s on 16 vCPUs (AMD EPYC 9755).", "LAK Fermi sheets at 295 K, with their orbits in a magnetic field, in our DFT code (8 atoms): 37 s on 16 vCPUs (AMD EPYC 9755).", "LAK Fermi sheets at 0 K, with their orbits in a magnetic field, in our DFT code (8 atoms): 22 s on 16 vCPUs (AMD EPYC 9755).", "HSE06 Fermi sheets at 295 K, with their orbits in a magnetic field, in our DFT code (8 atoms): 427 s on 16 vCPUs (Intel Xeon).", "HSE06 Fermi sheets at 0 K, with their orbits in a magnetic field, in our DFT code (8 atoms): 125 s on 16 vCPUs (AMD EPYC 9R45).", "r²SCAN with spin–orbit coupling Fermi sheets at 295 K, with their orbits in a magnetic field, in our DFT code (8 atoms): 99 s on 16 vCPUs (AMD EPYC 9755).", "r²SCAN with spin–orbit coupling Fermi sheets at 0 K, with their orbits in a magnetic field, in our DFT code (8 atoms): 108 s on 16 vCPUs (AMD EPYC 9755).", "r²SCAN phonons and their Hall coefficient, in our DFT code (8 atoms): 8,092 s on 32 vCPUs (AMD EPYC)."]}